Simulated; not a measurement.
{"formula": "Ba2BiInSe5", "space_group": "Cmc2_1", "property": "vacancy", "of": {"defect": "In vacancy", "charge": 0}, "method": {"name": "r²SCAN+rVV10 supercell, relaxed in a fixed cell", "program": "dft", "known_error": "In 25 pure metals the vacancy's energy was 0.3 eV from the measured one on average and up to 1.1 eV off, and five vacancies other than O's in compounds with a gap were 0.2 to 1.1 eV too low; no alloy or metallic compound was checked, and of magnetic compounds only two oxides, whose O vacancies were 0.3 and 0.9 eV too high."}, "notes": ["It is in a supercell of 90 atoms that repeats every 13.2 Å.", "In the compound the chemical potential of In is at most its element's, and wherever it is lower, the vacancy costs less by as much.", "Only the neutral defect was calculated, though in a crystal with a gap a charged one may cost less.", "The values leave out spin–orbit coupling."], "caution": "The crystal's structure or ground state is in some doubt; see the notes after the results.", "structure": {"cell": {"a": 4.325, "b": 19.093, "c": 13.23}, "sites": [["Ba", "4a", 0, 0.1134, 0], ["Ba", "4a", 0, 0.129, 0.3735], ["Bi", "4a", 0, 0.2163, 0.6632], ["In", "4a", 0, 0.442, 0.2438], ["Se", "4a", 0, 0.045, 0.6322], ["Se", "4a", 0, 0.2847, 0.0177], ["Se", "4a", 0, 0.3125, 0.32], ["Se", "4a", 0, 0.3585, 0.6843], ["Se", "4a", 0, 0.4957, 0.914]], "relaxed_in": "r²SCAN+rVV10", "starting_structure": "a measured one from the Crystallography Open Database"}, "values": {"formation_energy_with_its_atom_put_in_its_element_eV": 3.95, "the_same_with_no_atom_moved_eV": 4.99, "element_as": "fcc In (space group Fm-3m)", "change_of_net_moment_muB": 1.0}, "ground_state": {"method": "r²SCAN+rVV10", "program": "dft", "energy_above_hull_meV_per_atom": 0, "magnetic_order": "none"}, "notes_on_the_results": {"notes": ["Relaxing moves the nearest atoms: 4 Se by between 1.70 Å inwards and 0.18 Å outwards. That counts only the distance from the site, and the whole move is up to 2.26 Å. The distances that shorten by 0.4 Å or more, to under 3.6 Å, are 1 Se–Se from 3.87 to 2.42 Å and 1 Se–Se from 4.27 to 2.69 Å.", "The crystal's gap in r²SCAN+rVV10 is 1.41 eV, and the vacancy leaves 1.0 electrons in it, about 0.6 eV above the valence band. Its empty levels lie down to about 0.2 eV under the conduction band, and further filled levels lie up to about 0.3 eV above the valence band.", "A learned potential (PET-OMat) gave DFT its first guess. It also pushed the atoms around this vacancy to look for other minima, and the lowest that it reached in that way led DFT to a higher form. Seven further starting structures for DFT had a new bond between two of the vacancy's anions, or one anion moved into the empty site. One of the first kind gave the lowest form. Also relaxed: the same site from a pushed guess, 0.01 eV higher (its largest move is Se's 1.11 Å and its shortest new contact is Se–Se at 2.40 Å); the same site from a starting structure with bonded anions, 0.05 eV higher (its largest move is Se's 1.16 Å and its shortest new contact is Se–Se at 2.36 Å); the same site from the undistorted crystal, 0.31 eV higher (its largest move is Se's 1.67 Å and its shortest new contact is Se–Se at 2.56 Å); the same site from its first guess, 0.51 eV higher.", "The remaining notes are on the crystal's structure and ground state.", "Spin–orbit coupling narrows the gap in r²SCAN+rVV10 little, if at all. In our tests on such compounds of Pb, Bi or Po, that gap was typically 20 to 30% narrower than HSE06's, which may itself be too wide."]}, "run_times": {"this_property": ["The learned potential PET-OMat, relaxations of a supercell with a vacancy (89 atoms, 1 defect position): 41 s on 16 vCPUs (AMD EPYC).", "r²SCAN+rVV10 relaxation in a fixed cell, 17 runs (2 k-points): from 28 s (89 atoms, 6 steps) to 3.5 min (89 atoms, 12 steps) on 16 vCPUs, summing to 29 min.", "r²SCAN+rVV10 single point, 25 runs (89 atoms): from 26 s (2 k-points, spin-polarised) to 4.4 min (8 k-points, spin-polarised) on 16 vCPUs, summing to 29 min.", "r²SCAN+rVV10 single point (18 atoms, 40 k-points): 46 s on 4 vCPUs (Intel Xeon).", "Together these used 16 vCPU-hours.", "Its runs, timed or not, include those on the perfect crystal, but not any shared ones behind its element's energy."]}}